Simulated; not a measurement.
{"formula": "ZrTiO4", "space_group": "P2_1/c", "property": "phonon spectrum", "method": {"name": "harmonic phonons by finite displacements in r²SCAN", "program": "Our DFT code for the forces and phonopy 4.13 for the interpolation, with our own scripts for the force constants and sums", "known_error": "In our tests of r²SCAN, 11 of 136 crystals with a measured structure had an imaginary mode, and in 7 crystals whose lowest mode was at 20i to 73i cm⁻¹, VASP's lay within 9 cm⁻¹ of it."}, "notes": ["The force constants are from frozen waves at 8 distinct wavevectors, on a superlattice that is at least 9 Å across.", "The LO–TO splitting is from Born charges and ε∞ found by perturbation theory in our DFT code with r²SCAN.", "The zone's boundary is listed only where a wave doubles the cell.", "The dispersion's lines are in the reciprocal axes of the conventional cell, and run from Γ up to the wave that doubles the primitive cell. A point with * is interpolated, which is least sure for the lowest branches, and can make a real mode imaginary. At ζ = 0 the longitudinal modes have their shift for that direction. On a superlattice under 10 Å across, a low mode with * can be off by half or more, as one was in our test of HfVGe.", "A negative frequency is an imaginary one.", "Wavevectors q are in the reciprocal axes of the conventional cell.", "The remaining notes are on the crystal's structure and ground state.", "The gap in r²SCAN is typically 20 to 30% too narrow, by our tests."], "caution": "Some of these results are doubtful; see the notes after them.", "values": {"has_imaginary_modes": true, "most_imaginary_frequency_cm-1": -168, "most_imaginary_at": "Γ", "highest_frequency_cm-1": 795, "optical_frequencies_at_gamma_cm-1": [-168, -140, 72, 89, 132, 134, 176, 184, 200, 219, 240, 297, 299, 328, 341, 368, 391, 409, 410, 435, 454, 454, 455, 469, 470, 471, 486, 559, 561, 599, 662, 684, 795], "frequencies_at_zone_boundary_cm-1": {"q = (1/2, 0, 0)": [-149, -118, 91, 102, 163, 176, 179, 197, 208, 214, 239, 270, 271, 291, 291, 303, 327, 341, 359, 384, 396, 406, 419, 426, 427, 456, 470, 482, 483, 516, 557, 603, 717, 735, 745, 751], "q = (1/2, 1/2, 1/2)": [-141, -141, 52, 52, 98, 98, 132, 132, 200, 200, 250, 250, 271, 271, 312, 312, 314, 314, 317, 317, 384, 384, 446, 446, 468, 468, 488, 488, 507, 507, 559, 559, 663, 663, 770, 770], "q = (0, 1/2, 1/2)": [-132, -132, 82, 82, 180, 180, 206, 206, 230, 230, 247, 247, 286, 286, 318, 318, 324, 324, 345, 345, 401, 401, 413, 413, 444, 444, 486, 486, 507, 507, 524, 524, 722, 722, 743, 743], "q = (1/2, 1/2, 0)": [39, 39, 128, 128, 171, 171, 209, 209, 232, 232, 261, 261, 283, 283, 295, 295, 331, 331, 344, 344, 379, 379, 416, 416, 457, 457, 462, 462, 502, 502, 539, 539, 707, 707, 756, 756], "q = (0, 0, 1/2)": [51, 51, 121, 121, 172, 172, 195, 195, 227, 227, 251, 251, 279, 279, 287, 287, 331, 331, 371, 371, 385, 385, 407, 407, 464, 464, 478, 478, 497, 497, 582, 582, 713, 713, 750, 750], "q = (1/2, 0, 1/2)": [54, 54, 120, 120, 173, 173, 201, 201, 241, 241, 252, 252, 276, 276, 304, 304, 323, 323, 360, 360, 391, 391, 406, 406, 452, 452, 467, 467, 522, 522, 572, 572, 696, 696, 780, 780], "q = (0, 1/2, 0)": [56, 56, 109, 109, 172, 172, 190, 190, 222, 222, 235, 235, 250, 250, 275, 275, 322, 322, 363, 363, 420, 420, 438, 438, 460, 460, 462, 462, 482, 482, 550, 550, 700, 700, 780, 780]}, "dispersion_cm-1": {"(ζ, 0, 0)": {"ζ = 0": [-168, -140, 0, 0, 0, 72, 103, 132, 134, 176, 184, 219, 223, 297, 299, 328, 341, 368, 380, 409, 409, 435, 439, 454, 455, 460, 469, 471, 486, 559, 559, 599, 662, 684, 765, 795], "ζ = 1/4*": [-158, -127, 70, 80, 130, 132, 149, 154, 172, 193, 217, 218, 244, 282, 302, 319, 334, 361, 374, 400, 411, 419, 430, 441, 448, 450, 469, 476, 478, 538, 556, 603, 692, 698, 758, 782], "ζ = 1/2": [-149, -118, 91, 102, 163, 176, 179, 197, 208, 214, 239, 270, 271, 291, 291, 303, 327, 341, 359, 384, 396, 406, 419, 426, 427, 456, 470, 482, 483, 516, 557, 603, 717, 735, 745, 751]}, "(0, ζ, 0)": {"ζ = 0": [-168, 0, 0, 0, 50, 89, 115, 132, 134, 176, 200, 213, 240, 297, 299, 321, 341, 366, 389, 391, 409, 410, 435, 454, 455, 466, 470, 471, 486, 547, 561, 599, 662, 684, 768, 795], "ζ = 1/4*": [-60, 56, 80, 90, 119, 120, 134, 152, 178, 197, 210, 211, 257, 262, 274, 322, 322, 371, 380, 386, 400, 416, 433, 449, 454, 459, 470, 472, 486, 515, 534, 586, 681, 696, 772, 790], "ζ = 1/2": [56, 56, 109, 109, 172, 172, 190, 190, 222, 222, 235, 235, 250, 250, 275, 275, 322, 322, 363, 363, 420, 420, 438, 438, 460, 460, 462, 462, 482, 482, 550, 550, 700, 700, 780, 780]}, "(0, 0, ζ)": {"ζ = 0": [-140, 0, 0, 0, 72, 75, 89, 132, 134, 184, 186, 219, 223, 297, 299, 328, 334, 368, 381, 409, 409, 435, 446, 454, 455, 469, 469, 471, 486, 552, 559, 599, 662, 684, 745, 795], "ζ = 1/4*": [-55, 51, 86, 103, 120, 138, 148, 158, 171, 198, 199, 216, 250, 285, 302, 320, 328, 356, 375, 394, 410, 412, 438, 440, 449, 454, 469, 477, 483, 535, 564, 597, 682, 704, 737, 784], "ζ = 1/2": [51, 51, 121, 121, 172, 172, 195, 195, 227, 227, 251, 251, 279, 279, 287, 287, 331, 331, 371, 371, 385, 385, 407, 407, 464, 464, 478, 478, 497, 497, 582, 582, 713, 713, 750, 750]}}, "density_of_states": {"bin_width_cm-1": 40, "percent_of_modes": [1, 2, 4, 5, 7, 8, 8, 6, 7, 7, 7, 11, 5, 4, 2, 0, 1, 4, 2, 4], "percent_imaginary": 3.5}, "mean_frequency_cm-1": null, "zero_point_energy_meV_per_atom": null, "vibrational_entropy_J_per_K_mol_atoms": null, "isochoric_heat_capacity_J_per_K_mol_atoms": null}, "measured": ["Measured on ZrTiO4 (zirconium titanate, Zr/Ti disordered, Pbcn): highest zone-centre phonon 790 cm⁻¹ (powder, Raman spectroscopy).", "Measured on ZrTiO4 (alloy, Pbcn): highest zone-centre phonon 799 cm⁻¹ (Raman spectroscopy)."], "structure": {"cell": {"a": 5.624, "b": 4.756, "c": 5.64, "beta": 112.87}, "sites": [["Zr", "2a", 0, 0, 0], ["Ti", "2d", 0.5, 0, 0.5], ["O", "4e", 0.164, 0.1785, 0.365], ["O", "4e", 0.3621, 0.7042, 0.6685]], "relaxed_in": "r²SCAN", "starting_structure": "a calculated one from the Alexandria database"}, "ground_state": {"method": "r²SCAN", "program": "our DFT code", "energy_above_hull_meV_per_atom": 60, "magnetic_order": "none"}, "notes_on_the_results": {"notes": ["There are imaginary modes at 4 of the 8 wavevectors that were calculated. The lowest calculated mode is 168i cm⁻¹ at Γ. It has 66% of its kinetic energy on Ti and 31% on O, and moves the atoms mostly along c. Ti moves furthest. So the crystal would distort at 0 K, unless zero-point motion prevents it. Heat can make such a structure stable, which harmonic phonons can't show.", "The optical frequencies at Γ are without the shift of the longitudinal modes, which takes none above the highest.", "The sums over the modes don't count as values, since they need every mode to be real. With every imaginary mode, which is 3.4% of all, taken as a real one of the same size, the sums over the zone give a mean frequency of 361 cm⁻¹, a zero-point energy of 67.1 meV per atom, and at 298 K an entropy of 19.0 and a heat capacity of 19.0 J/(K·mol of atoms). The lowest gap in the spectrum runs from 603 to 662 cm⁻¹.", "The remaining notes are on the crystal's structure and ground state.", "Another structure of this formula, one from Alexandria in space group P2/c, lies 55 meV per atom below the crystal."]}, "run_times": {"this_property": ["Our DFT code, r²SCAN single point, 25 runs (12 atoms, 128 k-points): 8 to 28 s each on 4 vCPUs, summing to 7.9 min.", "Our DFT code, r²SCAN single point, 66 runs (24 atoms, 64 k-points): 6 to 27 s each on 16 vCPUs, summing to 16 min.", "Our DFT code, r²SCAN DFPT permittivity and Born charges with their ground state (12 atoms, 96 k-points, further k-points of its own for the field's response): 13 s on 16 vCPUs (Intel Xeon).", "phonopy, phonon spectrum and thermal properties from given force constants (12 atoms): 4 s on 4 vCPUs (AMD EPYC).", "phonopy, phonon density of states from given force constants (12 atoms): 2 s on 4 vCPUs (AMD EPYC).", "phonopy, phonon dispersion from given force constants (12 atoms): 1 s on 4 vCPUs (AMD EPYC).", "Together these used 4.9 vCPU-hours."]}}